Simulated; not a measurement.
{"formula": "GaHf4Se8", "space_group": "R-3m", "property": "electric field gradients and quadrupole couplings", "method": {"name": "r²SCAN+rVV10", "program": "dft", "known_error": "In our tests on 74 crystals, 83 quadrupole couplings of various elements lay typically 10% from the measured ones, and within 25% four times in five, though small ones can be far off."}, "notes": ["The gradients are for atoms at rest. Vzz is the tensor's principal value of largest size. A coupling is the size of eQVzz/h, for the isotope's tabulated quadrupole moment Q (Stone, IAEA, INDC(NDS)-0833, 2021). A site's number counts its element's sites in the structure's order.", "Spin–orbit coupling is left out, which can move the gradients at and beside Hf. In our tests it moved some heavy elements' by next to nothing, and Bi's in Bi₂Se₃ by over half."], "caution": "Some of these results are doubtful; see the notes after them.", "structure": {"cell": {"a": 7.459, "c": 20.822}, "sites": [["Ga", "3a", 0, 0, 0], ["Hf", "3b", 0, 0, 0.5], ["Hf", "9d", 0.5, 0, 0.5], ["Se", "6c", 0, 0, 0.2424], ["Se", "18h", 0.1657, 0.8343, 0.5767]], "relaxed_in": "r²SCAN+rVV10", "starting_structure": "a calculated one from the Alexandria database"}, "values": {"sites": {"Ga": {"Vzz_1e21_V_per_m2": -0.36, "asymmetry": 0.0, "Vzz_axis": "along c", "isotope": "69Ga", "quadrupole_coupling_size_MHz": 1.47, "highest_NQR_line_MHz": 0.736}, "Hf1": {"Vzz_1e21_V_per_m2": -5.83, "asymmetry": 0.0, "isotope": "177Hf", "quadrupole_coupling_size_MHz": 475, "highest_NQR_line_MHz": 102}, "Hf2": {"Vzz_1e21_V_per_m2": -7.72, "asymmetry": 0.2, "isotope": "177Hf", "quadrupole_coupling_size_MHz": 629, "highest_NQR_line_MHz": 134}, "Se1": {"Vzz_1e21_V_per_m2": null}, "Se2": {"Vzz_1e21_V_per_m2": 6.26, "asymmetry": 0.06}}}, "ground_state": {"method": "r²SCAN+rVV10", "program": "dft", "energy_above_hull_meV_per_atom": 66, "magnetic_order": "none"}, "notes_on_the_results": {"notes": ["In 10²¹ V/m², Vzz comes out as +0.09 (asymmetry 0.00) at Se1. That isn't given as a value, since it changes much with the k-points.", "By Löwdin's projections, Ga's p orbital along the axis of Vzz holds 0.42 electrons, and the two across it 0.39 each on average. These counts move charge from anions to cations, so they compare only between sites with like neighbours, and to about 0.03 electron. In our tests an imbalance of under 0.2 electron followed the gradient poorly.", "At Hf1, Hf2 and Se2, a coarser mesh of k-points may change the gradient by up to a quarter, or by 0.04 × 10²¹ V/m² where it is small."]}, "run_times": {"this_property": ["r²SCAN+rVV10 single point with electric field gradients, 2 runs (13 atoms): 14 s (320 k-points) and 32 s (675 k-points) on 16 vCPUs.", "r²SCAN+rVV10 single point (13 atoms, 320 k-points): 14 s on 16 vCPUs (AMD EPYC).", "Together these used 16 vCPU-minutes."]}}